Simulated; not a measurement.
{"property": "XPS core-level shifts at a defect", "host": "zinc-blende GaP", "formula": "GaP", "space_group": "F-43m", "defect": "Sb on a site of Ga", "symbol": "Sb_Ga(+2)", "charge": 2, "series": ["Core-level shifts of Sb in zinc-blende GaP", "Core-level shifts of the host's atoms around a guest on a site of Ga in zinc-blende GaP"], "method": "Every value is calculated by DFT, and not measured, in the plane-wave PAW program VASP 6.6.1. The cell has 216 sites, on a lattice from r²SCAN in our DFT code, with one mean-value k-point, a cutoff of 410 eV, a finer grid for the density than usual and the PAW files Ga_GW, P_GW and Sb_d_GW. The Ga that gets a hole has Ga_d_GW instead, whose d shell is in the valence, both with the hole and without, but not in the relaxation or the table of atoms. The start is the lowest state of this charge in an earlier search of many sites, shapes and spins, in r²SCAN and HSE06. Its relaxation is in the meta-GGA r²SCAN, as a closed shell. That state's bonds, charges and core levels are used to choose at most three atoms, within 5.5 Å of the defect. On that structure, r²SCAN, the screened hybrid HSE06 and the GGA PBEsol give each one's binding energy as the difference of two total energies (ΔSCF), without and with a whole core hole. Its electron leaves the cell, the valence electrons relax, and the atoms and the other core electrons are held. The hole has no spin, and there is no spin–orbit coupling. Such an energy holds a constant of the PAW file, so only its shift is given, from a reference in the same supercell. Our own code aligns each cell with the perfect one by its far atoms' core levels, and takes out the potential of a charged defect's images, as Kumagai and Oba's point charges (Phys. Rev. B 89, 195205) in the crystal's calculated static permittivity. Bader charges are from critic2, with the smooth valence density summed in the whole density's basins, so they can differ from all-electron ones. The warm-ups start from neutral atoms' density, which in a charged cell draws a harmless warning from VASP's mixer (BRMIX).", "definitions": "A positive shift is to a higher binding energy. It's that between two peaks of one sample, with one Fermi level, in the limit of few defects. A defect that moves the Fermi level also moves all the peaks together, which isn't counted. A charged defect's own potential is counted, with no screening by free carriers or by a nearby defect of the other sign. The initial-state part is from the Kohn–Sham core level in the ground state, and the screening part is the rest, which is negative where the electrons screen the hole better than at the reference. The final state is the one that an SCF with a closed shell reached, and there are no satellites, widths or intensities. Few atoms lie beside a dilute defect, so a shift doesn't show that its peak could be seen. A small v is a vacancy.", "lab_check": "This method missed its lab check, whose mark was a mean miss of 25%. On 36 shifts of a host's atom with one or two known bonds changed, r²SCAN's mean miss was 0.63 eV, or 56% of the measured shifts' mean size (59% in HSE06 and 52% in PBEsol). Of the 34 that were measured at 0.3 eV or more, it gave 33 the right sign and 1 almost no shift, but it gave the smaller shift of Si–H in silicon the wrong sign. All are lines of O, C, Si, Ge or As, so no metal's line was checked, and none was measured at a lone defect in a bulk crystal. They are of the same bond at a surface, at an interface or in a film, where its strain, screening and charge differ. Our shift was too large in 13 of the 14 where our defect was charged (mostly O–H), and too small in 15 of the 22 where it was neutral. On 6 shifts between two forms of a guest, mostly in heavily doped or implanted samples, r²SCAN's mean miss was 2.55 eV (89%), with every sign right. Most of that miss is from two shifts in SiO₂ between forms of opposite charge, which it made about 2.5 times too large.", "known_error": "In our tests in r²SCAN, a cell about twice as large moved 35 shifts at 16 charged defects by a mean 0.02 eV (1.5% of their mean size) and at most 0.08, and 12 shifts at 6 neutral ones by a mean 0.04 eV (6%) and at most 0.15, at a deep defect in silicon. A cutoff of 600 eV with harder PAW files for the light elements moved 20 shifts by a mean 0.01 eV (0.7%). Like atoms' core levels in the perfect cells differ by up to 0.04 eV, and mostly by under 0.01, so a shift of under 0.1 eV means little. Searching 47 defects again, with three times the random moves, found a state that was over 0.1 eV lower at 5 of their 154 stable charges (3%), all in oxides.", "notes": ["With one k-point, atoms that should be alike beside a deep defect in silicon can differ in their places and shifts, and the most shifted of them is the one given. This host has shown the same error.", "In our tests on a few gas molecules, the frozen core of this PAW file for P made P 2p shifts about 8% larger than all-electron ΔSCF's in PySCF."], "lines": [{"line": "Sb 3d", "atom": "Sb1", "which": "the defect's own Sb", "neighbours_in_r²SCAN": "4 P at 2.49 Å", "Bader_charge_in_r²SCAN_e": 0.83, "against": "the line of Sb_Ga(0) in the same crystal", "note": "With the hole the lowest empty level lies only 0.17 eV in PBEsol above the highest filled one, at this k-point. So some charge may have fallen towards that hole, or another final state may lie close by, and this shift is less sure.", "shift_eV": {"r²SCAN": 1.93, "HSE06": 1.93, "PBEsol": 1.75}, "agreement_between_methods": "The three methods agree on the sign. They span 0.18 eV, or 10% of their mean size.", "parts_in_r²SCAN_eV": {"initial_state": 1.95, "screening": -0.02}, "alignment_and_images_included_in_r²SCAN_eV": 0.42, "reference_sites_in_r²SCAN": [{"neighbours": "4 P at 2.61 to 2.63 Å", "Bader_charge_e": 0.78}]}, {"line": "P 2p", "atom": "P4", "which": "the P whose bonds the defect changes most, or one of several such, which is on or near a site of its own, 2.5 Å from the nearest part of the defect", "neighbours_in_r²SCAN": "3 Ga at 2.41 Å and 1 Sb at 2.49 Å", "Bader_charge_in_r²SCAN_e": -0.69, "against": "the line of P in the perfect crystal", "shift_eV": {"r²SCAN": 1.22, "HSE06": 1.28, "PBEsol": 1.13}, "agreement_between_methods": "The three methods agree on the sign. They span 0.15 eV, or 12% of their mean size.", "parts_in_r²SCAN_eV": {"initial_state": 1.35, "screening": -0.13}, "alignment_and_images_included_in_r²SCAN_eV": 0.44, "reference_sites_in_r²SCAN": [{"neighbours": "4 Ga at 2.36 Å", "Bader_charge_e": -0.8}]}, {"line": "Ga 2p", "atom": "Ga7", "which": "of the Ga at and around the defect, the one with the largest initial-state shift, which is on or near a site of its own, 3.9 Å from the nearest part of the defect", "neighbours_in_r²SCAN": "4 P at 2.35 to 2.41 Å", "Bader_charge_in_r²SCAN_e": 0.8, "against": "the line of Ga in the perfect crystal", "shift_eV": {"r²SCAN": 0.64, "HSE06": 0.66, "PBEsol": 0.61}, "agreement_between_methods": "The three methods agree on the sign. They span 0.05 eV, or 8% of their mean size.", "parts_in_r²SCAN_eV": {"initial_state": 0.66, "screening": -0.02}, "alignment_and_images_included_in_r²SCAN_eV": 0.43, "reference_sites_in_r²SCAN": [{"neighbours": "4 P at 2.36 Å", "Bader_charge_e": 0.8}]}], "structure_in_r²SCAN": {"shape": "One Sb lies on a 4-fold site of Ga, with 4 P at 2.49 Å.", "largest_force_eV_per_Å": 0.02, "triplet_above_the_closed_shell_at_this_structure_and_k_point_eV": 1.41, "nearest_and_most_shifted_atoms": {"columns": "atom, x, y and z (Å from the defect's middle), Bader charge (e), and initial-state shift (eV; Ga 2p, P 2p and Sb 3d) from its own site in the perfect crystal, or for one of the defect's own atoms from its reference. The initial-state shifts of Ga are rough here, with the d shell frozen, which has moved them by up to 0.6 eV, or more than their size", "rows": ["Sb1 0.000 0.000 0.000 +0.83 +1.95", "P2 1.443 1.433 1.443 -0.69 +1.35", "P3 1.443 -1.443 -1.433 -0.69 +1.35", "P4 -1.434 -1.443 1.443 -0.69 +1.35", "P5 -1.441 1.440 -1.440 -0.69 +1.35", "Ga6 -2.776 2.776 0.051 +0.80 +0.65", "Ga7 0.051 2.776 -2.776 +0.80 +0.65", "Ga8 2.779 2.774 -0.046 +0.80 +0.65", "Ga9 2.779 0.047 -2.774 +0.80 +0.65", "Ga10 -2.776 -0.051 -2.776 +0.80 +0.65", "Ga11 -0.047 -2.779 -2.774 +0.80 +0.65", "Ga12 -0.047 2.774 2.779 +0.80 +0.65", "Ga13 -2.774 0.046 2.779 +0.80 +0.65", "Ga14 -2.774 -2.779 -0.046 +0.80 +0.65", "Ga15 2.780 -0.054 2.781 +0.80 +0.65", "Ga16 2.780 -2.781 0.054 +0.80 +0.65"]}, "references": {"Sb_Ga(0)": "One Sb lies 0.38 Å from a 4-fold site of Ga, with 4 P at 2.61 to 2.63 Å."}, "primitive_cell_Å": ["2.7260 -2.7260 0.0000", "-2.7260 0.0000 -2.7260", "2.7260 2.7260 0.0000"], "supercell_matrix": [[-3, -6, -3], [-3, 0, 3], [-3, 0, -3]], "nearest_image_Å": 16.4}, "run_times": ["r²SCAN relaxation in VASP, with core levels and a triplet's single point, 2 runs (216 atoms): 1,207 to 1,627 s each on 16 vCPUs (AMD EPYC).", "r²SCAN relaxation of the perfect cell in VASP, with core levels (216 atoms): 505 s on 16 vCPUs (AMD EPYC).", "r²SCAN single point in VASP, and its Bader charges in critic2, 3 runs (216 atoms): 618 to 869 s each on 16 vCPUs (AMD EPYC).", "r²SCAN single points without a core hole and with each, in VASP, from a semilocal warm-up, 5 runs (216 atoms): 912 to 1,940 s each on 16 vCPUs (AMD EPYC, Intel Xeon).", "HSE06 single point without a core hole, in VASP, from a semilocal warm-up, 5 runs (216 atoms): 2,041 to 3,168 s each on 16 vCPUs (AMD EPYC).", "HSE06 single point with a core hole, in VASP, from a semilocal warm-up, 6 runs (216 atoms): 1,848 to 3,125 s each on 16 vCPUs (AMD EPYC, Intel Xeon).", "PBEsol single points without a core hole and with each, in VASP, from a semilocal warm-up, 5 runs (216 atoms): 366 to 862 s each on 16 vCPUs (AMD EPYC, Intel Xeon).", "PBEsol single point without a core hole, in VASP, from a semilocal warm-up (216 atoms): 176 s on 16 vCPUs (Intel Xeon)."]}